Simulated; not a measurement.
{"formula": "Y6GaTe3S2", "space_group": "C2/m", "property": "orbital make-up of the electronic states", "method": {"name": "r²SCAN+rVV10, with Löwdin's projections of the states", "program": "our DFT code", "known_error": "In our tests on 61 crystals, our DFT code and VASP agreed within 0.05 eV on a centre and 1 point on a share nine times in ten, but another choice of orbitals often changes a share by 10 to 60% of itself, and typically moves a centre by 0.1 eV, or by 0.3 for an early metal's d and 0.7 for a metal's p."}, "notes": ["Our DFT code projects the states on free atoms' orbitals, made orthogonal by Löwdin's method, and our own script averages over energy, so counts and shares are approximate.", "A shell's centre is the mean energy of the middle 80% of its filled states, over all its element's atoms, and its marks are the means around their 10% and 90% points. Its count includes its share of the bonds, so a formally empty shell has one too.", "Energies are from the Fermi level, and states are counted down to −17 eV. A shell may have gaps between its marks, so its centre is a mean and needn't be a level. Weight in a distant band can pull a mark far out, and the centre too.", "Densities of states are of both spins, and are converged to about 5%, except beside narrow peaks and in dips. Those at the Fermi level are averaged over about 0.1 eV, so beside a steep edge they take in its tail.", "The rest of the states lies in shells that aren't named, such as most elements' outer s, or in no orbital, as between the atoms. Most metals' empty p shells aren't projected on, so their neighbours' counts and shares take in part of that weight.", "The d shell of Y is wide enough to take in part of the neighbours' states, so its weight in the filled states and at the Fermi level can be too high.", "These states are calculated without spin–orbit coupling, which would split Te 5p."], "structure": {"cell": {"a": 7.138, "b": 12.339, "c": 7.398, "beta": 108.67}, "sites": [["Y", "4i", 0.2613, 0, 0.7857], ["Y", "8j", 0.2379, 0.1666, 0.2151], ["Ga", "2a", 0, 0, 0], ["Te", "2d", 0, 0.5, 0.5], ["Te", "4h", 0, 0.1669, 0.5], ["S", "4g", 0, 0.3337, 0]], "relaxed_in": "r²SCAN+rVV10", "starting_structure": "a calculated one from the Alexandria database"}, "values": {"filled_shells": {"Y 4d": {"electrons_per_atom": 2.1, "centre_eV": -3.22, "lower_mark_eV": null, "upper_mark_eV": -0.4}, "Ga 4s": {"electrons_per_atom": 1.2, "centre_eV": -6.36, "lower_mark_eV": -6.8, "upper_mark_eV": -4.7}, "Ga 4p": {"electrons_per_atom": 2.6, "centre_eV": -1.44, "lower_mark_eV": -3.6, "upper_mark_eV": -0.8}, "Te 5s": {"electrons_per_atom": 1.6, "centre_eV": -12.5, "lower_mark_eV": -12.9, "upper_mark_eV": -11.9}, "Te 5p": {"electrons_per_atom": 4.5, "centre_eV": -4.1, "lower_mark_eV": -5.5, "upper_mark_eV": -2.8}, "S 3p": {"electrons_per_atom": 4.7, "centre_eV": -5.33, "lower_mark_eV": -6.0, "upper_mark_eV": -4.2}}, "states_at_the_fermi_level_per_eV_per_atom": 0.39, "mean_states_per_eV_per_atom_in_ranges_from_the_fermi_level": {"−1.5 to 0 eV": 0.39, "−0.3 to 0 eV": 0.36, "0 to 0.3 eV": 0.41, "0 to 1.5 eV": 0.52}, "shares_at_the_fermi_level_percent": {"Y 4d": 81, "Te 5p": 6, "Ga 4p": 5, "S 3p": 2, "the rest": 6}, "states_at_the_fermi_level_per_eV_per_atom_of_its_element": {"Y 4d": 0.63, "Ga 4s": 0.006, "Ga 4p": 0.21, "Te 5s": 0.005, "Te 5p": 0.093, "S 3p": 0.05}}, "ground_state": {"method": "r²SCAN+rVV10", "program": "our DFT code", "energy_above_hull_meV_per_atom": 13, "magnetic_order": "none"}, "notes_on_the_results": {"notes": ["Part of Y 4d lies far down, among the s bands, which pull its lower mark down to −9.0 eV, so that isn't given as a value.", "Within 1.5 eV of the Fermi level the density of states, per eV and atom and averaged over about 0.1 eV, is highest (0.84) at −1.45 eV. It stays above half of that from −1.73 to −1.07 eV, which reaches beyond those 1.5 eV. Within 1.5 eV of the Fermi level it is lowest (0.20) at −0.70 eV."]}, "run_times": {"this_property": ["Our DFT code, r²SCAN+rVV10 single point with density of states (12 atoms, 180 k-points, 1,210-point k-mesh for the density of states): 64 s on 16 vCPUs (AMD EPYC)."]}}